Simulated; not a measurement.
{"reaction": "[WF₅(OH)] + HF ⇌ [WF₆(H₂O)]", "what": "Exchange of hydroxide, oxide or water for HF, to give W(VI) with 6 × fluoride, at a net charge of 0", "ligand": {"name": "fluoride", "as_a_neutral_molecule": "HF", "SMILES_without_its_movable_protons,_and_with_its_donors_numbered": "[F-:1]"}, "about": "An equilibrium in water at 25 °C and infinite dilution, of the sort that decides what wet etches, cleans and polishes dissolve and keep in solution. A complex here has one central atom, and is given in its lowest form found, with whatever number of bound waters that has. Ions and ligands are crossed to fill series, so many of these species would really precipitate, polymerise or react further, or form too slowly to be seen, and none of that is considered.", "series": ["Exchange of hydroxide, oxide or water for HF, to give M(VI) with 6 × fluoride, at a net charge of 0", "Exchange of hydroxide, oxide or water for L, with a charge of 0, to give W(VI) with 6 × L, at a net charge of 0", "Exchange of hydroxide, oxide or water for HF, to give W(VI) with n × fluoride, at a net charge of 0", "Exchange of hydroxide, oxide or water for HF, to give W(VI) with 6 × fluoride, at a net charge of q"], "method": {"solvent": "There are two models of the water, both inside a continuum. The fuller one gives each solute 12 explicit outer waters, beyond any that are bound to its centre. The other has no outer waters. The continuum has no hydrogen bonds, and hydrates small or highly charged ions too weakly, so without outer waters a reaction that neutralises charge is often too favourable by many powers of ten.", "structures": "The learned potential OrbMol-v2, with a cheap continuum and corrections from DFT, searched the number of bound waters, the donors, the protons' places, the shape and the conformation. The lowest forms were then relaxed in B3LYP-D4 by PySCF, in C-PCM water with SMD's radii, with def2-SVP on H to F, def2-TZVP on heavier atoms (less the main groups' f functions), and diffuse functions on N, chalcogens and halogens. They were ranked by their free energy in ωB97M-V, the main method, less 8 kJ/mol for each bound water, which is our estimate of its gain from outer waters. The lowest was given outer waters, as were any close second and any likely form with one or two more bound waters, which may last only among outer ones. The lowest of those was then taken, by that method and the potential's vibrations, or by DFT's own where those were in doubt. It's used in every method. The model with no outer waters uses the form from which that cluster was begun, which needn't be its own lowest. Except under its clusters, a species is described below as it is with no outer waters.", "outer_waters": "The learned potential searched about 250 arrangements of the outer waters on that form, and B3LYP-D4 relaxed the whole of the likeliest cluster in which the solute keeps its protons and ligands. Its vibrations are from one-sided differences of DFT's forces, less the potential's estimate of their anharmonic error. A solute X has the chemical potential of X(H₂O)₁₂, less that of (H₂O)₁₂ at a twelfth of the liquid's concentration. One minimum so stands for the liquid's many arrangements. Bound waters may come off as it relaxes, which leaves more than 12 outer ones, and those further ones are subtracted at water's own chemical potential. The solute's conformation isn't searched again among the waters, so it may keep an inner hydrogen bond that they would really open. A free ligand, or an ion with only water's ligands, usually has the mean of two or three independent searches. Any CCSD(T) value with outer waters is ωB97M-V's, plus what CCSD(T) changes in the reaction without them, in which each proton is for this counted as H₃O⁺ less H₂O. There is none if a species has another form among the waters.", "free_energies": "All methods share the terms for nuclear motion: a rigid rotor with B3LYP-D4's unscaled harmonic vibrations, from differences of its forces, with Grimme's free-rotor entropy for modes under about 100 cm⁻¹. Small imaginary wavenumbers, which waters' nearly free turns often give, count as real. The terms include the spin's multiplicity and the symmetry number, which for a complex and its clusters is that of its donors on the nearest ideal polyhedron, halved if it's chiral and its ligand isn't. A linear complex has the whole molecule's, if that is larger. Other forms, conformers and orbital degeneracy aren't counted. Solutes are at 1 mol/L, and water is the pure liquid.", "stand_ins": "So it searched again, with a closed-shell element standing in for the centre, for the outer waters of [WF₅(OH)], and for the outer waters of [WF₆(H₂O)]. DFT relaxed both results with the real element, and the second was taken if it was clearly lower or a new form.", "energies": "Final energies are single points by PySCF, in the def2-TZVPD basis with density fitting, in SMD's continuum of water at 25 °C, with SMD18's radii for Br and I and at least 2 Å for each metal. Elements past Kr have def2's scalar-relativistic core potentials, and there is no other relativity, no spin–orbit coupling and no counterpoise correction. The second continuum is C-PCM, with 1.2 times the van der Waals radii (1.32 Å for H, and at least 2.4 Å for metals) and no surface tensions. The values in a vacuum are on the same structures. There most ions with two or more negative charges don't bind their last electrons, which only the basis holds in. CCSD(T) is a composite estimate of its basis limit in a vacuum, with ωB97M-V's solvation energy added: Hartree–Fock in quadruple zeta, MP2's correlation extrapolated from triple and quadruple zeta (both by PySCF), and Psi4's DLPNO-CCSD(T) less its local MP2 in triple zeta, with its normal cut-offs, but for a tight one on pairs and looser ones on triples. The bases are jun-cc-pV(n+d)Z for H, B to F and Al to Cl, cc-pwCVnZ for the d block, and aug-cc-pwCVnZ less its highest diffuse shell for the heavier p block, with core potentials from Cu on. The d block's outer cores and the heavier p block's d shells are correlated, and other cores are frozen. On 14 small reactions of ours, the local approximation was 0.014 eV (0.6% of their mean size) from canonical CCSD(T) on average, and at most 0.04 eV (3%), and bound every complex a little too weakly. The local approximation can err more for a metal's oxo ions than for other species. On seven such reactions it was within 0.04 eV of canonical CCSD(T) for four, and off by 1.0, 2.2 and 2.3 powers of ten for the rest, the last being for HMnO₄'s pKa with no outer waters, which it puts at −2.0 against the canonical −4.3 (about 50% off). ", "water": "With outer waters, a water molecule's chemical potential is the step from (H₂O)₁₂ to (H₂O)₁₃, by the means of about 16 searches of each. Without them, it's that of one molecule in the continuum, at 55.34 mol/L.", "properties": "Charges, spins and Wiberg's bond orders are of ωB97M-V's orbitals in SMD, in intrinsic atomic orbitals that are built on the free atoms' Hartree–Fock orbitals. The frontier levels are that calculation's too, where the lowest empty one is often a diffuse state, and the dipole is about the centre of mass.", "tests": "Of 464 species that were searched again with twice the starts, 13 came out over 14 kJ/mol lower with outer waters, which is 2.5 powers of ten in a constant, and 13 as much higher. The largest fall was 25 kJ/mol. Of 925 searches of outer waters on ions that had several, 1 ended over 25 kJ/mol above their middle one, or the lower of two. Such a stray is left out, but wouldn't be noticed in a complex with a ligand, which nearly always has only one. In 189 reactions with no outer waters, ωB97M-V/def2-QZVPPD was 2.9 kJ/mol from the main method on average (4.2% of their free energies' mean size). In 189 reactions with no outer waters, ωB97M-V by Psi4 was 0.9 kJ/mol from the main method on average (1.3% of their free energies' mean size).", "runs": "The runs below include those on rival forms, whose warnings needn't apply to the forms that are used."}, "doubts": ["Some of these results are doubtful; see the notes after them."], "no_value_with_outer_waters": "No cluster of [WF₅(OH)] lasted in DFT: in 5 attempts, a hydroxide or hydronium ion split off.", "results": [{"model": "with no outer waters", "equation": "[WF₅(OH)] + HF ⇌ [WF₆(H₂O)]", "known_error": "We found too few measured constants of this sort to check it. As a rough guide, this is the check of our binding constants. Against 553 binding constants that were measured, or follow from measured constants, ωB97M-V's values with no outer waters were 9.3 powers of ten off on average (185% of their mean size), with a mean error of +9.3.", "log₁₀ K of exchange": {"ωB97M-V": -4.1, "PBE0-D3(BJ)": -5.3, "r²SCAN-D4": -2.6, "LC-ωPBE-D3(BJ)": -5.6, "CCSD(T)": -5.1}, "agreement": "The 5 methods agree in sign, and span 3.0, or 73% of ωB97M-V's value. They share the structures and the model of the water, whose errors aren't in that spread.", "in_another_continuum": {"ωB97M-V in C-PCM": -5.2}}], "free_energy's_parts_kJ_per_mol": {"ωB97M-V energy in a vacuum": -24.8, "ωB97M-V SMD solvation": -0.8, "B3LYP-D4 nuclear motion, with spin and symmetry": 49.2, "total with no outer waters": 23.6}, "species": [{"species": "[WF₅(OH)]", "spin": "singlet", "coordination_number": 6, "shape": "octahedral", "opposite_each_other": ["F and F", "F and F", "F and OH"], "bonds_to_the_centre": [{"donor": "F", "B3LYP-D4_lengths_Å": [1.871, 1.871, 1.871, 1.871, 1.891], "ωB97M-V_bond_orders": [0.75, 0.75, 0.75, 0.75, 0.68]}, {"donor": "OH", "B3LYP-D4_lengths_Å": [1.79], "ωB97M-V_bond_orders": [1.24]}], "ωB97M-V_charges_e": {"W": 2.47, "F, on average": -0.47, "OH": -0.1}, "most_positive_proton": {"on": "O", "ωB97M-V_charge_e": 0.483, "B3LYP-D4_bond_length_Å": 0.974}, "ωB97M-V_levels_eV": {"highest filled": -13.652, "lowest empty": -1.69}, "ωB97M-V_dipole_D": 6.94, "ωB97M-V_SMD_solvation_energy_kJ_per_mol": -39.3, "CCSD_T1_diagnostic": 0.0216, "B3LYP-D4_zero_point_energy_kJ_per_mol": 63.2, "symmetry_number": 4, "searched": {"relaxations by the learned potential": 352, "constitutions ranked by DFT": 13, "forms that DFT began to relax": 8}, "other_forms": [{"form": "[WF₅(OH)(H₂O)]", "spin": "singlet", "shape": "pentagonal bipyramidal", "donors": {"F": 5, "H₂O": 1, "OH": 1}, "free_energy_above_it_with_no_outer_waters_kJ_per_mol": {"ωB97M-V": 21.7, "PBE0-D3(BJ)": 27.4, "r²SCAN-D4": 18.0, "LC-ωPBE-D3(BJ)": 32.6}}]}, {"species": "HF", "spin": "singlet", "most_positive_proton": {"on": "F", "ωB97M-V_charge_e": 0.511, "B3LYP-D4_bond_length_Å": 0.936}, "ωB97M-V_most_negative_donor's_charge_e": -0.51, "ωB97M-V_levels_eV": {"highest filled": -14.327, "lowest empty": 2.126}, "ωB97M-V_dipole_D": 2.17, "ωB97M-V_SMD_solvation_energy_kJ_per_mol": -17.9, "CCSD_T1_diagnostic": 0.01, "B3LYP-D4_zero_point_energy_kJ_per_mol": 23.4, "symmetry_number": 1, "searched": {"relaxations by the learned potential": 88, "constitutions ranked by DFT": 1, "forms that DFT began to relax": 1}, "its_clusters_with_outer_waters": [{"hydrogen_bonds_given_to_the_outer_waters": 1, "hydrogen_bonds_taken_from_them": 2, "ωB97M-V_charge_on_them_e": 0.17, "ωB97M-V_chemical_potential_less_that_with_no_outer_waters_kJ_per_mol": -12.1}, {"hydrogen_bonds_given_to_the_outer_waters": 1, "hydrogen_bonds_taken_from_them": 1, "ωB97M-V_charge_on_them_e": 0.16, "ωB97M-V_chemical_potential_less_that_with_no_outer_waters_kJ_per_mol": -9.1}, {"hydrogen_bonds_given_to_the_outer_waters": 1, "hydrogen_bonds_taken_from_them": 2, "ωB97M-V_charge_on_them_e": 0.17, "ωB97M-V_chemical_potential_less_that_with_no_outer_waters_kJ_per_mol": -8.6}]}, {"species": "[WF₆(H₂O)]", "spin": "singlet", "coordination_number": 7, "shape": "capped trigonal prismatic", "opposite_each_other": ["F and F"], "bonds_to_the_centre": [{"donor": "F", "B3LYP-D4_lengths_Å": [1.871, 1.874, 1.882, 1.886, 1.888, 1.89], "ωB97M-V_bond_orders": [0.77, 0.76, 0.76, 0.75, 0.73, 0.72]}, {"donor": "H₂O", "B3LYP-D4_lengths_Å": [2.204], "ωB97M-V_bond_orders": [0.37]}], "ωB97M-V_charges_e": {"W": 2.54, "F, on average": -0.47, "H₂O": 0.24}, "most_positive_proton": {"on": "O", "ωB97M-V_charge_e": 0.456, "B3LYP-D4_bond_length_Å": 0.975}, "ωB97M-V_levels_eV": {"highest filled": -13.377, "lowest empty": -1.703}, "ωB97M-V_dipole_D": 7.03, "ωB97M-V_SMD_solvation_energy_kJ_per_mol": -58.1, "CCSD_T1_diagnostic": 0.0199, "B3LYP-D4_zero_point_energy_kJ_per_mol": 104.9, "symmetry_number": 2, "searched": {"relaxations by the learned potential": 352, "constitutions ranked by DFT": 10, "forms that DFT began to relax": 9}, "other_forms": [{"form": "[WF₆]", "spin": "singlet", "shape": "octahedral", "donors": {"F": 6}, "free_energy_above_it_with_no_outer_waters_kJ_per_mol": {"ωB97M-V": -4.6, "PBE0-D3(BJ)": -10.2, "r²SCAN-D4": -3.5, "LC-ωPBE-D3(BJ)": -15.3}}, {"form": "[WF₆(H₂O)₂]", "spin": "singlet", "shape": "dodecahedral", "donors": {"F": 6, "H₂O": 2}, "free_energy_above_it_with_no_outer_waters_kJ_per_mol": {"ωB97M-V": 13.1, "PBE0-D3(BJ)": 19.6, "r²SCAN-D4": 10.8, "LC-ωPBE-D3(BJ)": 22.2}}], "B3LYP-D4_harmonic_wavenumbers_cm⁻¹": "61 90 210 226 233 258 270 296 315 322 358 375 429 543 552 586 618 619 635 699 812 1566 3690 3767", "B3LYP-D4_atoms_Å": "W 0.000 0.000 0.000; F -1.046 -0.410 1.496; F 0.064 -1.804 -0.554; F 1.549 0.089 -1.051; F -1.665 -0.227 -0.856; F -0.320 1.647 -0.854; F 0.744 1.238 1.219; O 1.424 -1.076 1.293; H 2.097 -0.531 1.743; H 1.876 -1.853 0.915", "forms_compared_with_outer_waters": {"about": "Each is from its own search, and as DFT left it. Their free energies are by ωB97M-V and the learned potential's vibrations, and are unsure by about 10 kJ/mol. ", "forms": [{"form": "[WF₆(H₂O)]", "spin": "singlet", "shape": "capped trigonal prismatic", "donors": {"F": 6, "H₂O": 1}, "free_energy_kJ_per_mol": 0}, {"form": "[WF₆(H₂O)₂]", "spin": "singlet", "shape": "square antiprismatic", "donors": {"F": 6, "H₂O": 2}, "free_energy_kJ_per_mol": 3}]}, "its_clusters_with_outer_waters": [{"hydrogen_bonds_given_to_the_outer_waters": 2, "hydrogen_bonds_taken_from_them": 1, "ωB97M-V_charge_on_them_e": 0.28, "B3LYP-D4_bonds_to_the_centre_Å": {"F": [1.885, 1.887, 1.899, 1.9, 1.901, 1.902], "H₂O": [2.07]}, "ωB97M-V_chemical_potential_less_that_with_no_outer_waters_kJ_per_mol": -11.8}], "the_first_cluster's_B3LYP-D4_atoms_Å": "W 0.000 0.000 0.000; F -1.391 -0.013 1.275; F -0.267 -1.855 -0.323; F 1.646 -0.376 -0.839; F -1.515 -0.048 -1.148; F 0.195 1.515 -1.129; F 0.642 1.355 1.164; O 0.970 -0.991 1.537; H 1.769 -0.517 2.024; H 1.299 -1.972 1.357; O 1.890 -3.295 1.233; H 1.235 -3.994 0.976; H 2.175 -3.562 2.146; O 4.445 -3.382 0.318; H 3.467 -3.349 0.463; H 4.568 -3.515 -0.635; O -0.208 -4.755 3.630; H -0.409 -3.794 3.658; H -0.190 -4.987 2.677; O -0.445 -1.956 3.847; H -0.168 -1.530 3.012; H -1.261 -1.505 4.111; O 2.960 -0.053 2.752; H 3.764 -0.341 2.240; H 2.976 0.936 2.792; O 5.115 -0.926 1.374; H 5.351 -0.328 0.649; H 4.915 -1.791 0.938; O 2.505 -4.147 3.764; H 1.580 -4.482 3.843; H 2.500 -3.280 4.241; O 2.173 -1.657 4.912; H 1.213 -1.697 4.715; H 2.524 -1.048 4.225; O 0.250 -5.410 0.916; H -0.350 -5.608 0.181; H 0.951 -6.115 0.908; O 2.315 -7.154 1.102; H 3.066 -6.605 1.447; H 2.636 -7.527 0.267; O 4.296 -5.569 2.163; H 4.500 -4.899 1.478; H 3.744 -5.078 2.812; O 2.775 2.669 2.825; H 2.052 2.795 2.190; H 3.522 3.158 2.445"}], "notes_on_the_results": {"doubts": ["[WF₆(H₂O)]: Other clusters with outer waters were dropped as DFT relaxed them (in 1 attempt, a hydroxide or hydronium ion split off), so any that lasted may be untypical."]}, "run_times": ["a search by a learned potential (OrbMol-v2, with a cheap continuum), with single points by B3LYP-D4 in C-PCM water in PySCF, 4 runs (2 to 14 atoms): 18 to 132 s each on 8 vCPUs (AMD EPYC, Intel Xeon).", "relaxation of the likeliest forms by B3LYP-D4 in C-PCM water, in PySCF, 2 runs (11 to 13 atoms): 227 to 362 s each on 8 vCPUs (Intel Xeon).", "a search by a learned potential (OrbMol-v2, with a cheap continuum), with single points and forces by B3LYP-D4 in C-PCM water in PySCF, 2 runs (13 to 14 atoms): 106 to 138 s each on 8 vCPUs (AMD EPYC, Intel Xeon).", "relaxation of the likeliest forms by B3LYP-D4 in C-PCM water, in PySCF, 2 runs (2 to 3 atoms): 16 to 17 s each on 4 vCPUs (AMD EPYC).", "vibrations by B3LYP-D4 in C-PCM water, in PySCF, 6 runs (2 to 11 atoms): 5 to 331 s each on 4 vCPUs (AMD EPYC).", "def2-TZVPD single points in PySCF, in four functionals in SMD water, and in ωB97M-V also in C-PCM and a vacuum, 9 runs (2 to 13 atoms): 9 to 260 s each on 4 vCPUs (AMD EPYC).", "a search of outer waters by a learned potential (OrbMol-v2, with a cheap continuum), 7 runs (38 to 49 atoms): 374 to 848 s each on 32 vCPUs (AMD EPYC, Intel Xeon).", "relaxation with outer waters by B3LYP-D4 in C-PCM water, in PySCF, 11 runs (38 to 49 atoms): 313 to 3,678 s each on 16 vCPUs (AMD EPYC, Intel Xeon).", "a search of outer waters by a learned potential (OrbMol-v2, with a cheap continuum), with a closed-shell stand-in for the centre, 4 runs (44 to 49 atoms): 771 to 1,285 s each on 32 vCPUs (AMD EPYC, Intel Xeon).", "vibrations with outer waters by B3LYP-D4 in C-PCM water, in PySCF, 5 runs (38 to 46 atoms): 856 to 1,222 s each on 32 vCPUs (AMD EPYC).", "def2-TZVPD single points in PySCF, in three functionals in SMD water, 3 runs (38 atoms): 551 to 857 s each on 8 vCPUs (AMD EPYC, Intel Xeon).", "vibrations by B3LYP-D4 in C-PCM water, in PySCF (13 atoms): 285 s on 16 vCPUs (AMD EPYC).", "def2-TZVPD single points in PySCF, in three functionals in SMD water, 2 runs (46 to 49 atoms): 1,114 to 1,187 s each on 16 vCPUs (AMD EPYC, Intel Xeon)."]}